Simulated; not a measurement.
{"film": "Pt", "face": "Pt(111)", "precursor": "Pt(CH3)2(CO)2", "co_reactants": ["NH3"], "about": "A calculated cycle of thermal atomic layer deposition (ALD), in growth on one face of the film itself, so it says nothing of nucleation on another material. Its values are calculated, and use a measurement only where they say so. The precursor and the process may never have been tried, and volatility wasn't calculated. * marks an adsorbed species, (g) a gas and (s) a solid. Formulas show which atoms are joined, and no multiple bonds.", "caveat": "In rev-vdW-DF2's tests of this slab with Cl, CO and an adatom, a finer k-mesh than the energies' moved an energy of adsorption by up to 0.02 eV (1.5%), a wider cell (where the site was the same) by 0.03 eV (1.7%), and more held layers by 0.04 eV (2.7%), where the percentages are of those energies' mean size.", "series": ["Thermal ALD on Pt(111) with NH3, in which the metal's precursor changes", "Thermal ALD on Pt(111) from Pt(CH3)2(CO)2, in which the co-reactant changes", "Thermal ALD from Pt(CH3)2(CO)2 and NH3, in which the film or its face changes"], "conditions": "Pt(CH3)2(CO)2 at 10 Pa for 2 s, then NH3 at 100 Pa for 10 s, each followed by 5 s in vacuum.", "method": {"slab": "The slab was cut from the crystal at rev-vdW-DF2's lattice (a = 3.954 Å), and is 6.8 Å thick, with its lowest 50% of atoms held.", "dft": "Plane-wave PAW DFT in our DFT code. Each adsorbed fragment and each step was calculated alone on a slab about 11 to 14 Å wide. Learned potentials proposed poses and paths, and rev-vdW-DF2 gave the structures and the adsorbates' harmonic vibrations. r²SCAN+rVV10, optB88-vdW and RPBE are single points on those. optB88-vdW is close kin to rev-vdW-DF2, so their agreement shows little. RPBE has no dispersion, and can leave a molecule unbound on those structures, which acts as a false barrier to its landing, so its kinetics means little for bulky precursors.", "network": "The steps were listed by rule: the loss of each ligand, the scissions of small fragments, chosen transfers of H and of ligands, and the ways to volatile products. A step outside that list may be faster. A metal complex or silane that any of our cycles doses is taken only in the pose in which it lands, even where a step makes it on the face. Some have a form that is lower by 0.2 to about 2 eV, so such a step can be far too slow. No step here joins C* to C2*, which can matter. ", "rates": "Harmonic transition-state theory, on the adsorbates' own modes less a saddle's lowest, with those under 50 cm⁻¹ raised to that, and ideal gases with their full entropy. There's no tunnelling, and equivalent paths count once. Diffusion and a molecule's landing in its adsorbed state are assumed to have no barrier. An atom joins or leaves a solid, with no barrier, as a bare adatom. On a flat face a lone one usually lies well above the solid, so the last ligand may leave more easily at a real step or island. A metal atom can also do so with one of the face's O, as at a kink, and in a further run with one halogen. Either can give etching, which may or may not be real. Where DFT's layers of a compound film's own elements, or of Al or Zn, gather into islands, atoms also pass straight between those and the solids, which can speed etching as well as growth, though a step's values are a lone adatom's. Other atoms first have to leave theirs.", "simulation": "Our own mean-field rate equations, with 15 sites a nm² and nothing fitted to measurements, ran from the clean face for up to 100 cycles. Residues can go on building up for thousands, so even a growth that isn't marked as still changing may later fall, or stop. By-products never return, one with a metal, Si or B but no C or H leaves no faster than its vapour pressure in that functional allows (where it isn't also a reactant, and the calculated solids and 100 Pa of O2 can make it up; RPBE's is often many powers of ten above the others', and can give false etching), and the face keeps its structure. In a cycle, residues stay on top and block the face, and a solid that their chemical potentials favour is only noted. The precursor was also run by itself, on the steps that all its cycles on this face share, and once more with its metal's carbides, nitrides, oxides and phosphides free to grow and one atomic layer of the film within reach. Any carbon of its own can also become graphite, with no barrier, in a third such run, and in no other. In those three its own O, and its N except on a nitride, are crowded as its other fragments are. No other solid has a surface of its own, so the model can miss the growth of an oxide that ends a real window. The cycles ended sooner only where they repeated exactly, or were very slow to integrate. Any others are marked as still changing if their deposit varied by over 5% plus 0.005 atoms a nm² in the last 30, unless they swing. A swing's mean can depend on the time steps. Bare foreign adatoms that are under 1e-20 a site name no solid, unless the face also holds islands of them, or bare carbon chains.", "crowding": "A fragment's binding weakens as in DFT's layers of it, or of one with the same two or more atoms other than H, and steeply beyond the densest, which a small cell can make too sharp for a large ligand. Any other, and NH3, is raised by the layer's spreading pressure times its van der Waals footprint, and if it's volatile by at most its binding. Any attraction in DFT's layers is left out, unless single atoms gather into islands. A gas with a calculated vapour pressure counts as volatile above 1e-4 Pa, a sharp switch that can itself start or stop the growth. Only this cycle's own layers lend their curves, so another cycle on this face may crowd the same fragment differently. A molecule that may lie on top of the layer takes almost no room, so one that evaporates slowly can pile up past a layer. A metal complex's saddle is raised as its reactants are, and any other by the mean of its two sides. There are no hydrogen bonds between unlike species, so NH3 and H2O are hindered too much. In 5678 of our rev-vdW-DF2 calculations of a fragment or a saddle in a layer of another, made after this rule was chosen, the mean rise was 0.52 eV, and 0.80 eV by this rule, whose mean error was 0.50 eV (77% of the rises' mean size). 40% of those layers were of O, CO, Cl or F, and 75% on pure metals. A full layer can jam, since a step's products need their whole size in it, which can give a false lack of growth. Growth can be very sensitive to those sizes: making one residue 7% smaller cut one cycle's a hundredfold, and giving fragments that differ only in H their own sizes, in place of one, moved some onsets by over 200 K, in several functionals alike. The model also assumes that H crowds only H, that bare metal atoms crowd only each other, that a co-reactant's own O, N, halogen, Si, B, Al or Zn species crowd only each other (but for O beside a halide or oxide precursor), and that all the rest crowd each other. In DFT's layers those groups do crowd each other. The assumption stands in for a real layer's defects and for reactions on top of it, so the groups' amounts can add up to more than a real face holds. One further run has a single group."}, "checks_against_measurements": ["This model missed our pass mark against published processes (70% of each outcome right, and temperatures within 50 K, better than guessing their median and 75% in order). So did an earlier version, whose cases guided its changes. It ran at its own doses, on flat faces, and is fitted to no case, but wasn't built blind to any. Growth counted, self-limited or not, at any temperature that the paper tried, unless one foreign solid stayed favoured. The figures are rev-vdW-DF2's. Its new cases are too few for a pass. Of 6 processes that grew the metal, it grew it in 3, but all of those are just old cases with one more dose. In 6 that grew an oxide or a nitride, it grew no metal, but nothing else either. For 7 precursors, its temperatures of decomposition were a mean 219 K from the published ones (42% of the absolute temperature; +162 K with its sign), or 120 K (23%; +40 K) if their carbon can become graphite, against 85 K for guessing their median. Many of the published ones are only upper bounds, and one is disputed. On the old cases, which are no test of the changes, it grew the metal in 19 of the 24 that did (RPBE in 4, and rev-vdW-DF2 in 2 if every adsorbate crowds every other), and wrongly in 3 of the 11 that didn't. It was off by 78 K (16%; +58 K) in 18 lowest reported temperatures of growth, against 47 K for guessing, and by 267 K (50%; +255 K) in 8 of decomposition, or 126 K (24%; +37 K) with graphite, against 86 K. Temperatures outside 50 to 650 °C count as those ends, and without graphite 9 of the 15 precursors didn't decompose below 650 °C. Most of the processes that grew the metal burn the ligands of Ru, Rh or Ir, and none confirms the model's growth from a chloride, or of a silicide or an aluminide.", "The model also missed our pass mark on published processes for Co, Cu, Ni, Pt, W and four nitrides, with no silicide or aluminide among them. They were listed beforehand, but the model was then changed after runs on closely related cycles, and a few weren't calculated. In rev-vdW-DF2 it grew the metal in 13 of 15 that did (7 if every adsorbate crowds every other, and 4 in RPBE), though two of those were only a Cu precursor's own decomposition. The count stayed at 13 until more of nitrogen's steps were added, which made it 14, but that came after these results had been seen, so the gain is no test. It grew the metal in just 2 of 12 more that had been set aside as poorer tests. It grew a conducting nitride in 2 of 10 that did, and only from 450 °C. Of 28 that gave an oxide, another nitride or nothing, it wrongly grew the conductor in 11 (4 with that crowding), and nothing in 14. With O₂ or O₃ as the only co-reactant, all 12 processes of Co, Cu, Ni and W really gave oxides, but it gave the metal in 7. It was off by a mean 122 K (23% of the absolute temperature; +89 K with its sign) in 11 lowest reported temperatures of growth, most of all on the nitrides, against 79 K for guessing their median. In 11 temperatures of decomposition, many only bounds and none on Cu or Ni, it was off by 264 K (51%; +264 K), or 135 K (26%; +84 K) with graphite, against 66 K. Those figures count as 650 °C the 2 that didn't grow below that, and the 7 that didn't decompose (1 with graphite).", "Against the tabulated enthalpies of 26 whole reactions of 12 precursors (halides, carbonyls and RuO₄), for each molecule of precursor, the mean absolute error was 1.57 eV (47% of the mean size) in rev-vdW-DF2, 1.59 (47%) in r²SCAN+rVV10, 1.94 (57%) in optB88-vdW and 1.76 (52%) in RPBE. Every one was too far uphill in every method, so the methods' spread doesn't show this error. VASP repeated three of them in all but RPBE, and was a further 0.05 to 0.36 eV uphill (2% to 13% of the error). In rev-vdW-DF2, 93 differences between them of over 0.3 eV (5.1 on average) were 15% off, and 95% had the right sign. So rev-vdW-DF2 missed our pass mark (0.5 eV and 15%). For 3 that burn two precursors' ligands, the mean absolute error was 5.53 eV (8.9% of the mean size) in rev-vdW-DF2, 4.46 (7.1%) in r²SCAN+rVV10, 5.67 (9.1%) in optB88-vdW and 4.88 (7.8%) in RPBE. So rev-vdW-DF2 missed our pass mark (the same).", "Against 15 barriers of small molecules on Ru, Rh, Ir and NiAl, derived from measurements (three are those of functionals that match molecular beams, one of them RPBE), the mean absolute error was 0.41 eV (46% of the mean size) in rev-vdW-DF2, 0.50 (55%) in r²SCAN+rVV10, 0.35 (39%) in optB88-vdW and 0.16 (18%) in RPBE. On average rev-vdW-DF2 put the 7 from the gas 0.56 eV (77%) too low, the 5 splittings on the surface 0.29 eV (31%) too low and the 3 recombinations 0.28 eV (22%) too high. In rev-vdW-DF2, 29 differences between them of over 0.2 eV (0.87 on average) were 58% off, and 86% had the right sign. So rev-vdW-DF2 missed our pass mark (0.2 eV and 25%, with differences under 50% off and 85% right in sign). RPBE met it. Trends between faces are barely tested. No measured case had a halogen, a precursor or a large ligand, or was on Mo or a silicide.", "Against 9 binding energies of H, O and small molecules on Ru, Rh and Ir, derived from measurements, the mean absolute error was 0.33 eV (29% of the mean size) in rev-vdW-DF2, 0.49 (43%) in r²SCAN+rVV10, 0.33 (29%) in optB88-vdW and 0.29 (25%) in RPBE. In rev-vdW-DF2, all of them were too strong. RPBE's error is mostly that of NH₃ and two alkanes, which it binds too weakly or not at all. In rev-vdW-DF2, 7 differences between them of over 0.2 eV (0.61 on average) were 25% off, and 100% had the right sign. So rev-vdW-DF2 missed our pass mark (0.2 eV and 25%, with differences under 50% off and 85% right in sign). Trends between faces are barely tested. No measured case had a halogen, a precursor or a large ligand, or was on Mo or a compound."], "this_network": {"fragments": 57, "steps": {"with a saddle": 92, "with no saddle on their lowest proposed path": 4, "with an estimated top": 2, "left out for want of a value": 1}, "layers": 16, "left_out": ["CH3OH* → CH3* + OH*"]}, "how_steps_are_given": "Each functional's list is the reaction energy and the barrier (electronic, in eV), and log10 of the rate constant per second at 200, 300 and 400 °C. All are for the bare face, and count from reactants that lie apart, so crowding changes them. A rate is the constant times each reactant's coverage, and a landing's is for one site at its dose's pressure. The bonds and the prefactor are rev-vdW-DF2's, and the prefactor goes with the electronic barrier at 300 °C. The lists of fastest steps rank only scissions, chosen transfers and desorption, and not additions or most other reverse steps, which may be faster.", "cycle": {"simulation": "rev-vdW-DF2's at 125 °C", "outcome": "unlimited growth, with solid C favoured", "its last cycle's balance for each Pt atom, to two figures, without traces but with side reactions, which an endless supply of gas can make huge": "Pt(CH3)2(CO)2(g) → Pt(s) + 0.74 C2H2(g) + 2 CO(g) + 1.2 H2(g) + 0.51 CH4(g)", "doubt": "For its gases to leave at 125 °C, the model's crowding has to weaken their binding: C2H2's by at least 1.2 eV. On a real face they may stay, or react in another way.", "route": "One closed route along that cycle's net flows, for one unit of Pt. Others run beside it, so its net reaction needn't be the balance. On balance this route takes up no NH3.", "net": {"reaction": "Pt(CH3)2(CO)2(g) → Pt(s) + 1/3 C2H2(g) + 2 CO(g) + 4/3 CH4(g)", "electronic energy, and free energy at 200, 300 and 400 °C with each gas at 1 bar, in eV": {"rev-vdW-DF2": [0.72, -1.02, -1.35, -1.67], "r²SCAN+rVV10": [0.78, -0.97, -1.3, -1.62], "optB88-vdW": [0.67, -1.07, -1.4, -1.72], "RPBE": [0.82, -0.93, -1.26, -1.58]}, "agreement": "The functionals agree on the sign at 300 °C, where they differ by up to 0.14 eV, or 11% of its mean size.", "by_other_methods": {"about": "Enthalpy at 298 K, partly from measurement. The gases and the solid's free atoms are in each method, in Gaussians, with rev-vdW-DF2's vibrations. The atoms condense by their elements' measured enthalpies of sublimation (CRC Handbook, 2000), and a compound forms from its elements in rev-vdW-DF2. It has no spin–orbit coupling, whose lowering of a heavy atom would put deposition further downhill. No rate or simulation uses it. Against the tabulated enthalpies of 12 reductions of gaseous halides and oxides by H₂, the mean absolute error was 0.46 eV (20% of the mean size) in ωB97M-V, 0.55 (23%) in ωB97M(2) and 0.35 (15%) in CCSD(T). So ωB97M-V missed our pass mark (0.5 eV and 15%). On the 26 reactions by which the slabs' methods were checked, the mean absolute error was 0.72 eV (21% of the mean size) in ωB97M-V, 0.85 (25%) in ωB97M(2) and 0.32 (9.4%) in CCSD(T). On the 3 that burn ligands, the mean absolute error was 1.68 eV (2.7% of the mean size) in ωB97M-V, 1.68 (2.7%) in ωB97M(2) and 0.32 (2.1%) in CCSD(T) (on the 1 that gave a value). No scored case had Rh or Ir.", "enthalpy_at_25_°C_eV": {"CCSD(T)": -0.12, "ωB97M-V": -0.46, "ωB97M(2)": 0.04}}}, "doses": [{"dose": "Pt(CH3)2(CO)2", "sum": "Pt(CH3)2(CO)2(g) → Pt(s) + 1/3 C2H2(g) + 2 CO(g) + 4/3 CH4(g)", "steps": [{"step": "Pt(CH3)2(CO)2(g) → Pt(CH3)2(CO)2*", "rev-vdW-DF2": [-2.74, 0.0, 3.7, 3.6, 3.6], "r²SCAN+rVV10": [-3.23, 0.0, 3.7, 3.6, 3.6], "optB88-vdW": [-2.74, 0.0, 3.7, 3.6, 3.6], "RPBE": [-1.11, 0.0, 3.7, 3.6, 3.6]}, {"step": "Pt(CH3)2(CO)2* → Pt(CH3)2(CO)* + CO*", "rev-vdW-DF2": [-0.3, 0.1, 12.1, 12.3, 12.5], "r²SCAN+rVV10": [-0.38, 0.07, 12.5, 12.7, 12.7], "optB88-vdW": [-0.23, 0.11, 12.0, 12.2, 12.4], "RPBE": [-0.32, 0.09, 12.3, 12.5, 12.6], "bonds_at_the_saddle": "Pt–C 2.56 Å", "log10_prefactor": 13.2}, {"step": "Pt(CH3)2(CO)* → Pt(CH3)2* + CO*", "rev-vdW-DF2": [-0.24, 0.25, 9.9, 10.4, 10.7], "r²SCAN+rVV10": [-0.27, 0.19, 10.6, 11.0, 11.2], "optB88-vdW": [-0.21, 0.23, 10.1, 10.5, 10.9], "RPBE": [-0.26, 0.27, 9.7, 10.2, 10.6], "bonds_at_the_saddle": "Pt–C 2.80 Å", "log10_prefactor": 12.6}, {"step": "Pt(CH3)2* → Pt(CH3)* + CH3*", "note": "Its lowest proposed path had no saddle. Any further barrier is the height of a pose on that path over the lowest one.", "rev-vdW-DF2": [-0.04, 0.41, 8.5, 9.1, 9.6], "r²SCAN+rVV10": [-0.14, 0.34, 9.2, 9.8, 10.2], "optB88-vdW": [-0.01, 0.45, 8.0, 8.8, 9.3], "RPBE": [0.06, 0.61, 6.4, 7.4, 8.2], "log10_prefactor": 12.8}, {"step": "CO* → CO(g)", "times": "2", "rev-vdW-DF2": [1.92, 1.92, -3.7, -0.2, 2.2], "r²SCAN+rVV10": [2.15, 2.15, -6.1, -2.2, 0.5], "optB88-vdW": [1.82, 1.82, -2.6, 0.7, 2.9], "RPBE": [1.41, 1.41, 1.8, 4.3, 6.0], "log10_prefactor": 16.7}, {"step": "CH3* → CH2* + H*", "times": "2/3", "rev-vdW-DF2": [0.09, 0.7, 5.6, 6.7, 7.5], "r²SCAN+rVV10": [-0.02, 0.63, 6.4, 7.3, 8.0], "optB88-vdW": [0.22, 0.83, 4.2, 5.6, 6.5], "RPBE": [0.28, 0.88, 3.7, 5.2, 6.2], "bonds_at_the_saddle": "C–H 1.54 Å", "log10_prefactor": 12.9}, {"step": "CH2* → CH* + H*", "times": "2/3", "rev-vdW-DF2": [-0.62, 0.18, 12.1, 12.3, 12.4], "r²SCAN+rVV10": [-0.77, 0.08, 13.0, 13.1, 13.1], "optB88-vdW": [-0.5, 0.28, 11.0, 11.3, 11.6], "RPBE": [-0.52, 0.27, 11.2, 11.5, 11.7], "bonds_at_the_saddle": "C–H 1.35 Å", "log10_prefactor": 13.9}, {"step": "Pt(CH3)* + H* → Pt* + CH4*", "note": "Its top is the highest of several saddles.", "rev-vdW-DF2": [0.35, 0.47, 7.8, 8.8, 9.5], "r²SCAN+rVV10": [0.49, 0.62, 6.2, 7.5, 8.4], "optB88-vdW": [0.21, 0.42, 8.3, 9.2, 9.9], "RPBE": [0.16, 0.35, 9.1, 9.8, 10.4], "bonds_at_the_saddle": "Pt–C 2.13 Å, C–H 1.56 Å", "log10_prefactor": 12.9}, {"step": "CH3* + H* → CH4*", "times": "1/3", "rev-vdW-DF2": [0.12, 0.78, 4.8, 6.3, 7.3], "r²SCAN+rVV10": [0.29, 0.86, 3.9, 5.6, 6.8], "optB88-vdW": [0.03, 0.81, 4.5, 6.1, 7.2], "RPBE": [-0.21, 0.77, 4.9, 6.4, 7.5], "bonds_at_the_saddle": "C–H 1.48 Å", "log10_prefactor": 13.2}, {"step": "CH4* → CH4(g)", "times": "4/3", "rev-vdW-DF2": [0.15, 0.15, 11.4, 11.5, 11.6], "r²SCAN+rVV10": [0.21, 0.21, 10.8, 11.0, 11.1], "optB88-vdW": [0.19, 0.19, 11.0, 11.1, 11.2], "RPBE": [-0.11, 0.0, 13.0, 13.1, 13.1], "log10_prefactor": 12.9}, {"step": "2 CH* → C2H2*", "times": "1/3", "note": "Its lowest proposed path had no saddle. Any further barrier is the height of a pose on that path over the lowest one.", "rev-vdW-DF2": [0.65, 1.58, -3.9, -0.9, 1.2], "r²SCAN+rVV10": [0.79, 1.68, -5.0, -1.8, 0.4], "optB88-vdW": [0.61, 1.58, -3.9, -0.9, 1.2], "RPBE": [0.66, 1.61, -4.2, -1.2, 0.9], "log10_prefactor": 13.0}, {"step": "C2H2* → C2H2(g)", "times": "1/3", "rev-vdW-DF2": [2.7, 2.7, -10.9, -6.0, -2.6], "r²SCAN+rVV10": [3.07, 3.07, -14.9, -9.3, -5.4], "optB88-vdW": [2.54, 2.54, -9.2, -4.6, -1.4], "RPBE": [1.91, 1.91, -2.5, 0.9, 3.3], "log10_prefactor": 17.7}, {"step": "Pt* → Pt(s)", "reaction_energy_eV": {"rev-vdW-DF2": -1.16, "r²SCAN+rVV10": -1.13, "optB88-vdW": -1.11, "RPBE": -1.03}}]}]}, "competing_reactions": {"fastest_steps_of_each_reactant_and_ligand": {"Pt(CH3)2(CO)2*": [{"step": "Pt(CH3)2(CO)2* → Pt(CH3)2(CO)* + CO*", "values": "as above"}, {"step": "Pt(CH3)2(CO)2* → Pt(CH3)(CO)2* + CH3*", "rev-vdW-DF2": [-0.27, 0.73, 5.4, 6.6, 7.5], "r²SCAN+rVV10": [-0.44, 0.62, 6.5, 7.6, 8.3], "optB88-vdW": [-0.19, 0.81, 4.5, 5.9, 6.9], "RPBE": [-0.17, 0.99, 2.6, 4.4, 5.6], "bonds_at_the_saddle": "Pt–C 2.30 Å", "log10_prefactor": 13.1}, {"step": "Pt(CH3)2(CO)2* + H* → Pt(CH3)(CO)2* + CH4*", "rev-vdW-DF2": [-0.14, 0.83, 4.7, 6.3, 7.4], "r²SCAN+rVV10": [-0.14, 0.89, 4.0, 5.7, 6.9], "optB88-vdW": [-0.16, 0.85, 4.4, 6.0, 7.2], "RPBE": [-0.38, 0.86, 4.4, 6.0, 7.1], "bonds_at_the_saddle": "Pt–C 2.30 Å, C–H 1.54 Å", "log10_prefactor": 13.6}, {"step": "Pt(CH3)2(CO)2* → Pt(CH3)2(CO)2(g)", "rev-vdW-DF2": [2.74, 2.74, -10.2, -5.3, -1.9], "r²SCAN+rVV10": [3.23, 3.23, -15.4, -9.6, -5.5], "optB88-vdW": [2.74, 2.74, -10.3, -5.3, -1.9], "RPBE": [1.11, 1.11, 7.2, 9.0, 10.3], "log10_prefactor": 18.8}], "NH3*": [{"step": "NH3* → NH3(g)", "rev-vdW-DF2": [1.19, 1.19, 3.8, 5.8, 7.1], "r²SCAN+rVV10": [1.36, 1.36, 2.0, 4.2, 5.8], "optB88-vdW": [1.17, 1.17, 4.1, 6.0, 7.3], "RPBE": [0.62, 0.62, 9.9, 10.8, 11.4], "log10_prefactor": 16.2}, {"step": "NH3* + NH* → 2 NH2*", "rev-vdW-DF2": [0.66, 1.1, 1.7, 3.4, 4.7], "r²SCAN+rVV10": [0.67, 1.21, 0.5, 2.5, 3.9], "optB88-vdW": [0.66, 1.09, 1.8, 3.5, 4.8], "RPBE": [0.72, 1.06, 2.1, 3.8, 5.0], "bonds_at_the_saddle": "N–H 1.24 Å, H–N 1.34 Å", "log10_prefactor": 13.1}, {"step": "NH3* + N* → NH2* + NH*", "rev-vdW-DF2": [0.21, 1.18, 0.8, 2.7, 4.0], "r²SCAN+rVV10": [0.16, 1.27, -0.2, 1.9, 3.4], "optB88-vdW": [0.23, 1.16, 0.9, 2.8, 4.1], "RPBE": [0.38, 1.21, 0.4, 2.4, 3.8], "bonds_at_the_saddle": "N–H 1.17 Å, N–H 1.57 Å", "log10_prefactor": 13.0}, {"step": "NH3* → NH2* + H*", "rev-vdW-DF2": [0.56, 1.38, -0.3, 2.0, 3.5], "r²SCAN+rVV10": [0.44, 1.41, -0.7, 1.6, 3.3], "optB88-vdW": [0.65, 1.38, -0.3, 1.9, 3.5], "RPBE": [0.75, 1.41, -0.6, 1.7, 3.3], "bonds_at_the_saddle": "N–H 1.88 Å", "log10_prefactor": 14.1}], "CH3*": [{"step": "CH3* → CH2* + H*", "values": "as above"}, {"step": "CH3* → CH3(g)", "rev-vdW-DF2": [2.28, 2.28, -7.2, -3.2, -0.5], "r²SCAN+rVV10": [2.24, 2.24, -6.8, -2.9, -0.2], "optB88-vdW": [2.25, 2.25, -6.9, -3.0, -0.3], "RPBE": [1.75, 1.75, -1.6, 1.4, 3.5], "log10_prefactor": 16.8}], "CO*": [{"step": "CO* → CO(g)", "values": "as above"}, {"step": "CO* → C* + O*", "rev-vdW-DF2": [1.74, 3.55, -25.0, -18.5, -13.9], "r²SCAN+rVV10": [1.47, 3.54, -24.9, -18.4, -13.8], "optB88-vdW": [1.81, 3.63, -25.8, -19.2, -14.5], "RPBE": [2.13, 3.86, -28.3, -21.2, -16.2], "bonds_at_the_saddle": "C–O 1.90 Å", "log10_prefactor": 12.7}]}, "the_precursor_alone": {"about": "One dose and purge of the precursor on the clean face at 400 °C, in rev-vdW-DF2's simulation.", "gases_given_off_less_taken_up_per_nm2": {"CO(g)": 50000, "H2(g)": 35000, "C2H2(g)": 20000, "CH4(g)": 10000, "CH3(g)": 37, "C2H4(g)": 13}, "left_on_each_nm2": {"C*": 3.7, "C2*": 0.81, "CHC*": 0.075}, "one_of_its_routes": "Pt(CH3)2(CO)2(g) → Pt(s) + 1/2 C2H2(g) + 2 CO(g) + 1/2 H2(g) + CH4(g)", "steps": [{"step": "Pt(CH3)2(CO)2(g) → Pt(CH3)2(CO)2*", "values": "as above"}, {"step": "Pt(CH3)2(CO)2* → Pt(CH3)2(CO)* + CO*", "values": "as above"}, {"step": "Pt(CH3)2(CO)* → Pt(CH3)2* + CO*", "values": "as above"}, {"step": "Pt(CH3)2* → Pt(CH3)* + CH3*", "values": "as above"}, {"step": "CO* → CO(g)", "times": "2", "values": "as above"}, {"step": "CH3* → CH2* + H*", "values": "as above"}, {"step": "CH2* → CH* + H*", "values": "as above"}, {"step": "Pt(CH3)* + H* → Pt* + CH4*", "values": "as above"}, {"step": "CH4* → CH4(g)", "values": "as above"}, {"step": "2 CH* → C2H2*", "times": "1/2", "values": "as above"}, {"step": "C2H2* → C2H2(g)", "times": "1/2", "values": "as above"}, {"step": "2 H* → H2*, with no saddle by assumption", "times": "1/2", "note": "Many starts of H2* fell apart as they relaxed on the learned potential PET-MAD, so the simulation lets it split and rejoin with no saddle, beside any path that has one. DFT didn't test that.", "reaction_energy_eV": {"rev-vdW-DF2": 0.86, "r²SCAN+rVV10": 1.13, "optB88-vdW": 0.69, "RPBE": 0.65}}, {"step": "H2* → H2(g)", "times": "1/2", "rev-vdW-DF2": [0.06, 0.06, 11.6, 11.6, 11.5], "r²SCAN+rVV10": [0.08, 0.08, 11.4, 11.4, 11.3], "optB88-vdW": [0.07, 0.07, 11.5, 11.5, 11.4], "RPBE": [-0.04, 0.0, 12.7, 12.4, 12.3], "log10_prefactor": 12.1}, {"step": "Pt* → Pt(s)", "values": "as above"}]}, "by_thermodynamics": {"about": "Each reactant's most favourable overall reaction by itself or with the film, whatever its rate, among the calculated solids and this network's gases, by rev-vdW-DF2's free energy at 300 °C.", "Pt(CH3)2(CO)2": {"reaction": "Pt(CH3)2(CO)2(g) → Pt(s) + 3/2 C(s) + CO2(g) + 3/2 CH4(g)", "electronic energy, and free energy at 200, 300 and 400 °C with each gas at 1 bar, in eV": {"rev-vdW-DF2": [-2.82, -3.36, -3.47, -3.57], "r²SCAN+rVV10": [-2.94, -3.48, -3.59, -3.69], "optB88-vdW": [-2.75, -3.29, -3.4, -3.5], "RPBE": [-2.19, -2.73, -2.84, -2.94]}, "agreement": "The functionals agree on the sign at 300 °C, where they differ by up to 0.75 eV, or 23% of its mean size."}, "NH3": {"reaction": "NH3(g) → 3/2 H2(g) + 1/2 N2(g)", "electronic energy, and free energy at 200, 300 and 400 °C with each gas at 1 bar, in eV": {"rev-vdW-DF2": [0.84, -0.01, -0.12, -0.24], "r²SCAN+rVV10": [0.99, 0.14, 0.03, -0.09], "optB88-vdW": [0.77, -0.08, -0.19, -0.31], "RPBE": [0.8, -0.05, -0.16, -0.28]}, "agreement": "The functionals disagree on the sign at 300 °C, where they differ by up to 0.22 eV, or 176% of its mean size."}}, "decomposition_in_the_gas": {"method": "Single points in Gaussian bases in our DFT code, on PBE0-D3(BJ) structures, for the single steps that a search with the learned potential OrbMol-v2 found likeliest. Saddles have transition-state theory's rates, and bonds that break without one a ceiling, from rejoining at every collision. The rates are for 10 Pa of the vapour in 100 Pa of N2, and are forward ones alone, so less is lost where the products rejoin. Surfaces, chains and routes of several steps aren't counted, and can be far faster. Against 5 measured rates of silanes' and aluminium alkyls' eliminations at high pressure, the rates were off by a mean factor of 18.1 in ωB97M-V, 19.8 in PBE0-D3(BJ) and 86.0 in r²SCAN-D4. As free-energy barriers, in ωB97M-V, 8 differences between them of over 0.2 eV (0.68 on average) were 29% off, and 100% had the right sign. So ωB97M-V missed our pass mark (tenfold, with differences under 50% off and 85% right in sign). No transition metal's rate was checked, nor the slowing at low pressure. These rates aren't in the simulation.", "Pt(CH3)2(CO)2": {"fastest_at_400_°C": "Pt(CH3)2(CO)2 → Pt(CH3)2(CO) + CO", "log10 of a ceiling on the calculated channels' forward rate per second at 200, 300 and 400 °C": {"ωB97M-V": [2.3, 4.1, 5.1], "PBE0-D3(BJ)": [1.0, 3.3, 4.6], "r²SCAN-D4": [0.5, 3.0, 4.4], "ωB97M(2)": [1.6, 3.6, 4.8], "CCSD(T)": [2.5, 4.2, 5.2]}}, "NH3": {"fastest_at_400_°C": "NH3 → NH2 + H", "log10 of a ceiling on the calculated channels' forward rate per second at 200, 300 and 400 °C": {"ωB97M-V": [-38.2, -29.6, -23.6], "PBE0-D3(BJ)": [-36.8, -28.6, -22.7], "r²SCAN-D4": [-36.3, -28.1, -22.3], "ωB97M(2)": [-38.4, -29.8, -23.8], "CCSD(T)": [-37.9, -29.4, -23.5]}}}}, "simulated_growth": {"about": "Simulated every 25 °C. Growth is the metal's atoms a nm² in the last cycle, and counts from 0.15. It's unlimited, as in chemical vapour deposition, if it's over 30 or if a dose of the precursor by itself still deposits over a quarter as much after 200 to 1,900 s of it, on the shared steps, which lack any traps or routes that this cycle's add. That deposit may then still be changing, by tenfold or more. What one reactant deposits otherwise is named at about that share, and etching is a net loss of the metal. Such rates assume an endless supply of gas. Self-limited growth needn't be saturated, since the cycle may clear the residues that stop a reactant by itself. A window is where growth is self-limited, the metal's share of the deposit is within 9 at.% of the film's, the precursor doesn't go on depositing with its residues, and no foreign solid is named. One is named only if it's favoured at the end of every dose (in unlimited growth, of the precursor's), among the elements and the incomplete set of compounds, nearly all binary, that were calculated. The face also has to hold over one atom a nm² of each of its foreign elements, even if only in whole ligands, so a solid may be favoured within a window too. Of several, the one that gains most for each of its atoms is named, though another may be more stable. Wherever growth passed those tests as self-limited, up to five cycles were also run with the precursor's dose 100 times as long, and likewise with that of any co-reactant with Al or Zn. The precursor's part of a deposit is its metal, and that co-reactant's is all the rest. Unless that part was then under 4.5 atoms a nm², or under 7.5 times the usual growth, whole runs followed with the dose 10 and 100 times as long, and one that swings gives its mean. A rise from one length to the next is steep if each usual dose's length adds over 0.15 atoms a nm², and over a quarter of the usual growth. Growth doesn't count as self-limited where that part passes 45 atoms a nm² (80 for the precursor on a metal, with a co-reactant of Si or B, or with one of Al or Zn where the precursor alone deposits under 0.15) with or after a steep rise, even if it then levels off. Where the hundredfold dose gave under 45, but over 13.5 and over 22.5 times the usual growth, a dose 1,000 times as long was run too, which counts only if its own rise is steep. All those runs start from the clean face, which a longer dose can poison sooner, so a rise can be missed. The amounts are given up to 400 °C, and not for the further runs. All four functionals put every checked deposition from a halide, a carbonyl or RuO4 too far uphill, by about half of its enthalpy's mean size, so a lack of growth, or etching, may be false even where they agree.", "doubt": "The precursor's carbon has no sink in the model's main runs, so any that stays shuts the face, and limits the growth by assumption. A lack of deposition by the precursor alone, or a window's upper end, is therefore no sign that it's stable. In the other limit, if its carbon can also become graphite with no barrier, which may be too easy, the precursor alone first goes on depositing at 125 °C in rev-vdW-DF2. Only bare C atoms and chains become graphite, so any other fragments can jam the face, and delay that by over 100 K.", "rev-vdW-DF2": {"outcomes": {"50 to 100 °C": "no growth of Pt, with solid C favoured", "125 to 650 °C": "unlimited growth, with solid C favoured"}, "°C": [100, 150, 200, 250, 300, 350, 400], "Pt in a cycle": [0.07, 1.2, 35, 390, 2500], "Pt from the precursor alone, with no sink for its carbon": [0.071, 1.4, 34, 380, 2500], "Pt from the precursor alone, if its residues can form solids, and its carbon graphite, with no barrier": [0.071, 1.4, 38, 430, 3200, 17000, 66000], "earlier_cycles_that_did_grow_where_the_last_doesn't,_if_ten_or_more": {"50 °C": 19}, "C left in broken ligands by its first dose": [10, 11, 11, 11, 9.7], "at_100_°C_where_the_cycles_give_no_growth": {"left_on_each_nm2": {"CH2C*": 5.2, "CH3C*": 0.27, "CH*": 0.11}, "most_limiting_step": "C2H2* → C2H2(g), in the dose and purge of Pt(CH3)2(CO)2. Its barrier on the bare face is 2.70 eV. Made ten times faster both ways, it raises the growth a few cycles later from 0.07 to 0.14, the most of 18 tried that pile up no residue. Over the last 20 of 200 more cycles the mean growth is 0.14 with that haste, and 0.07 without."}}, "r²SCAN+rVV10": {"outcomes": {"50 to 100 °C": "no growth of Pt, with solid C favoured", "125 to 650 °C": "unlimited growth, with solid C favoured"}, "°C": [100, 150, 200, 250, 300, 350, 400], "Pt in a cycle": [0.15, 1.5, 13, 130, 870, 2000], "Pt from the precursor alone, with no sink for its carbon": [0.077, 1.4, 6.0, 92, 670, 1900], "Pt from the precursor alone, if its residues can form solids, and its carbon graphite, with no barrier": [0.078, 1.5, 17, 190, 1600, 10000, 52000], "still_changing_in_the_last_cycle": "50 to 75 °C", "earlier_cycles_that_did_grow_where_the_last_doesn't,_if_ten_or_more": {"50 °C": 31, "75 °C": 23, "100 °C": 32}, "C left in broken ligands by its first dose": [7.0, 12, 11, 11, 12, 10, 9.3], "at_100_°C_where_the_cycles_give_no_growth": {"left_on_each_nm2": {"NH3*": 5.2, "CH3C*": 4.6, "CH2C*": 1.9, "H*": 1.5}, "most_limiting_step": "Pt(CH3)2(CO)2* → Pt(CH2)(CH3)(CO)2* + H*, in the dose and purge of Pt(CH3)2(CO)2. Its barrier on the bare face is 0.72 eV. Made ten times faster both ways, it raises the growth a few cycles later from 0.15 to 0.37, the most of 17 tried that pile up no residue. Over the last 20 of 200 more cycles the mean growth is 0.33 with that haste, and 0.15 without."}}, "optB88-vdW": {"outcomes": {"50 to 100 °C": "no growth of Pt, with solid C favoured", "125 to 650 °C": "unlimited growth, with solid C favoured"}, "°C": [100, 150, 200, 250, 300, 350, 400], "Pt in a cycle": [0.083, 1.2, 85, 950, 5900, 22000], "Pt from the precursor alone, with no sink for its carbon": [0.12, 3.1, 85, 940, 5900, 22000], "Pt from the precursor alone, if its residues can form solids, and its carbon graphite, with no barrier": [0.12, 3.2, 92, 1000, 6800, 32000, 90000], "still_changing_in_the_last_cycle": "50 to 75 °C", "earlier_cycles_that_did_grow_where_the_last_doesn't,_if_ten_or_more": {"50 °C": 14, "75 °C": 74, "100 °C": 35}, "C left in broken ligands by its first dose": [11, 11, 11, 11, 9.9, 6.0], "at_100_°C_where_the_cycles_give_no_growth": {"left_on_each_nm2": {"CH2C*": 5.4}, "most_limiting_step": "None was confirmed. Making 2 CH* → C2H2* ten times faster both ways raises the growth a few cycles later from 0.083 to 0.15, the most of 15 tried that pile up no residue, but that gain fades. Over the last 20 of 200 more cycles the mean growth is 0.092 with that haste, and 0.081 without. No other step was followed so long."}}, "RPBE": {"outcomes": {"50 to 75 °C": "no growth of Pt, with solid C favoured", "100 to 650 °C": "unlimited growth, with solid C favoured"}, "°C": [100, 150, 200, 250, 300, 350, 400], "Pt in a cycle": [0.19, 0.95, 4.8, 67, 100, 380, 1100], "Pt from the precursor alone, with no sink for its carbon": [0.14, 0.5, 1.5, 34, 100, 380, 1100], "Pt from the precursor alone, if its residues can form solids, and its carbon graphite, with no barrier": [0.14, 1.8, 22, 180, 840, 4500, 22000], "still_changing_in_the_last_cycle": "150 to 175 °C", "C left in broken ligands by its first dose": [4.7, 4.4, 3.9, 6.0, 3.0, 3.1, 3.2], "at_75_°C_where_the_cycles_give_no_growth": {"left_on_each_nm2": {"CH*": 4.7}, "most_limiting_step": "2 CH* → C2H2*, in the dose and purge of Pt(CH3)2(CO)2. Its barrier on the bare face is 1.61 eV. Made ten times faster both ways, it raises the growth a few cycles later from 0.051 to 0.16, the most of 13 tried that pile up no residue. Over the last 20 of 200 more cycles the mean growth is 0.17 with that haste, and 0.051 without."}}, "rev-vdW-DF2, if every adsorbate crowds every other": {"50 °C": "no growth of Pt, with solid C favoured", "75 °C": "unlimited growth, with solid C favoured", "100 to 150 °C": "self-limited growth, with solid C favoured", "175 °C": "growth, with solid C favoured; the deposit rises steeply with a longer dose of Pt(CH3)2(CO)2, to several layers", "200 to 650 °C": "unlimited growth, with solid C favoured"}}, "one_simulated_cycle": {"about": "Cycle 100 of rev-vdW-DF2's simulation at 125 °C, on each nm². Only the largest amounts are given.", "doses": [{"dose": "Pt(CH3)2(CO)2", "gases_given_off_less_taken_up": {"CO(g)": 0.39, "Pt(CH3)2(CO)2(g)": -0.2, "H2(g)": 0.18, "C2H2(g)": 0.13, "CH4(g)": 0.1}, "left_after_its_purge": {"CH2C*": 5.2, "CH3C*": 0.16, "CH*": 0.098}}, {"dose": "NH3", "gases_given_off_less_taken_up": {"H2(g)": 0.067, "C2H2(g)": 0.018}, "left_after_its_purge": {"CH2C*": 5.4}}]}, "simulated_window_up_to_400_°C": {"rev-vdW-DF2": "none", "r²SCAN+rVV10": "none", "optB88-vdW": "none", "RPBE": "none", "agreement": "No functional has one.", "rev-vdW-DF2, if every adsorbate crowds every other": "none", "rev-vdW-DF2, if the steps whose tops weren't found have no barrier": "none"}}